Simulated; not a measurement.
{"formula": "LaMn2O5", "space_group": "Pbam", "property": "Bader charges", "method": {"name": "r²SCAN+U (U = 1.7 eV on Mn), with Bader's analysis of the density", "program": "our DFT code", "known_error": "In our tests on over 100 crystals, our DFT code's and VASP's mean charges of an element differed by 0.01 e in the median, and by about 0.3 e at most, in perchlorates, where our DFT code's match a calculation with all the electrons."}, "notes": ["Sites are numbered by element in the order of the structure's list, and are given only where an element's atoms differ by 0.05 e or more.", "A Bader charge is not an oxidation state: in a salt it's usually smaller, and in an alloy it also counts how the atoms share the space.", "Our own script averages the atoms' charges, and gives any maximum of the density on a bond between two like atoms of a non-metal or metalloid to those atoms.", "The remaining notes are on the crystal's structure and ground state.", "In our tests on oxides, the gap in r²SCAN with a U missed measured ones by 0.5 eV on average, and was about as often too wide as too narrow.", "r²SCAN+U can choose the wrong magnetic order, or give one to a crystal that really has none."], "structure": {"cell": {"a": 7.695, "b": 8.715, "c": 5.744}, "sites": [["La", "4g", 0.1462, 0.3268, 0], ["Mn", "4e", 0, 0, 0.2594], ["Mn", "4h", 0.0886, 0.6485, 0.5], ["O", "4f", 0, 0.5, 0.281], ["O", "4g", 0.1524, 0.0499, 0], ["O", "4h", 0.1507, 0.061, 0.5], ["O", "8i", 0.0942, 0.7946, 0.2524]], "relaxed_in": "r²SCAN+U (U = 1.7 eV on Mn)", "starting_structure": "a calculated one from the Materials Project"}, "values": {"mean_charges_e": {"La": 2.21, "Mn": 1.9, "O": -1.2}, "charges_of_unlike_sites_e": {"Mn1": 1.99, "Mn2": 1.81, "O1": -1.25, "O2": -1.19, "O3": -1.13, "O4": -1.22}, "mean_basin_volumes_Å3": {"La": 17.4, "Mn": 8.0, "O": 12.6}}, "ground_state": {"method": "r²SCAN+U", "program": "our DFT code", "energy_above_hull_meV_per_atom": 0, "magnetic_order": "antiferromagnetic"}, "run_times": {"this_property": ["Our DFT code, r²SCAN+U single point with Bader charges (64 atoms, 60 k-points, spin-polarised): 3.0 min on 16 vCPUs (AMD EPYC)."]}}